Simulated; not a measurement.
{"formula": "Zn2HfF8", "space_group": "C2/m", "property": "band gap under pressure", "method": {"name": "r²SCAN, from cells of slightly less and more volume with the shape and atoms relaxed, at 0 K", "program": "dft", "known_error": "In our tests of r²SCAN on nine mostly stiff crystals without moments, the gap's dE/d ln V was on average 1.0 eV from the measured one and its dE/dP 7 meV per GPa, though a soft crystal's error per GPa can be many times that."}, "notes": ["The slopes leave out spin–orbit coupling, which can change them.", "The remaining notes are on the crystal's structure and ground state.", "The gap of a halide in r²SCAN is typically 25 to 35% too narrow, by our tests."], "values": {"gap_slope_with_pressure_meV_per_GPa": 32.1, "gap_slope_with_log_volume_eV": -2.16, "least_direct_gap_slope_with_log_volume_eV": -1.46, "hydrostatic_bulk_modulus_GPa": 67.5}, "structure": {"cell": {"a": 9.334, "b": 6.955, "c": 4.278, "beta": 93.53}, "sites": [["Zn", "4i", 0.3811, 0, 0.7242], ["Hf", "2a", 0, 0, 0], ["F", "4i", 0.1724, 0, 0.7438], ["F", "4i", 0.4036, 0, 0.2423], ["F", "8j", 0.1007, 0.2097, 0.248]], "relaxed_in": "r²SCAN", "starting_structure": "a calculated one from the Alexandria database"}, "ground_state": {"method": "r²SCAN", "program": "dft", "energy_above_hull_meV_per_atom": 68, "band_gap_eV": 5.47, "band_gap_with_spin_orbit_eV": 5.47, "magnetic_order": "none"}, "notes_on_the_results": {"notes": ["With 2% less and more volume (steps of 0.02 in ln V), and the shape and atoms relaxed, the pressure changes by +1.39 and −1.31 GPa, which is a bulk modulus of 67.5 GPa. Each 1% of volume changes a by 0.45%, b by 0.19% and c by 0.31%, and the angles too.", "The r²SCAN gap changes by +44 meV when squeezed and by −43 meV when stretched, so dE/d ln V is −2.16 eV and dE/dP is 32.1 meV per GPa.", "The least direct gap changes by +28 meV when squeezed and by −30 meV when stretched, so its dE/d ln V is −1.46 eV and its dE/dP is 21.7 meV per GPa."]}, "run_times": {"this_property": ["r²SCAN relaxation in a fixed cell, 9 runs (11 atoms, 288 k-points): from 8 s (2 steps) to 14 s (4 steps) on 16 vCPUs (AMD EPYC), summing to 99 s.", "r²SCAN single point with band energies, 3 runs (11 atoms, bands at 82 k-points): from 12 s (64 k-points) to 13 s (72 k-points) on 4 vCPUs (AMD EPYC), summing to 38 s.", "Together these used 29 vCPU-minutes."]}}